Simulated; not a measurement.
{"material": "amorphous Sr₀.₉Hf₀.₁O₁.₁ on Si", "family": "amorphous insulators on silicon, germanium and other cubic channels", "design": {"channel": "Si", "host": "Sr", "guest": "Hf", "share": 0.1, "nitrogen": 0}, "what": "one cell of amorphous Sr₀.₉Hf₀.₁O₁.₁", "formula": "Hf5Sr43O53", "method": "Quenched from the melt with the learned potential PET-MAD, which also gave the vibrations, and relaxed with its cell in r²SCAN (our DFT code). The gap with vibrations is from one snapshot, so its difference from the gap at rest is noisy. A gap is at Γ. It passes over one filled level for every 20 anions, and up to as many empty ones that are spread over fewer than ten atoms. Our DFT code is version 0.2.0, and VASP is version 6.6.1, in our patched build r10. PET-MAD gives forces in two ways, as the gradient of its energy and by a quicker direct prediction, which needn't agree with it. This cell was quenched with the gradient, and the glasses in the method's own check against measurements with the direct forces. The optical permittivity is from r²SCAN in VASP.", "check_against_measurements": {"summary": "This method failed its check, against internal photoemission from one group on 12 channels and photoemission from seven groups on silicon. Between channels, a change in the insulator's conduction edge over the channel's valence edge was 0.68 eV off (root mean square), where 0.5 was allowed and predicting no change gives 0.70. A change of insulator was 0.69 eV off for electrons, against 0.64, and 0.87 for holes, against 0.92. Without silica, both were about twice as far off as predicting no change. Against internal photoemission, the conduction edges of insulators other than silica lay 0.5 eV too low on silicon, on average, and 0.5 eV too high on germanium. Barriers for holes were 0.7 eV too high on average, and Al₂O₃'s and HfO₂'s on silicon 0.9 to 2.3 eV too high. Nine of the alloy channels weren't compared, SiGe among them. The channel's gap, which the barrier for electrons subtracts, is unchecked, as are the density, the permittivity and the bonds.", "properties": {}}, "caveats": ["By our own rule, a cell is partly crystallised if its cations' strongest Bragg peak is over half a perfect crystal's. Glassy ones have 0.15 to 0.4 of it, and some lie between.", "The hybrid's gaps of these glasses can miss those of real films by about 2 eV either way. Silica's is 9.9 eV against a measured 8.9 (Afanas'ev and Stesmans, 2000)."], "quench_ps": 13.8, "partly_crystallised": false, "density_g_cm3": 4.698, "optical_permittivity_zz": 3.28, "gap_ev": {"r2scan": 2.843, "hse06": 3.778, "dielectric_dependent_pbe0": 4.965, "dielectric_dependent_pbe0_with_vibrations": 4.86}, "cations": {"Hf": {"anions_around": 4.6, "median_bond_angstrom": 1.995}, "Sr": {"anions_around": 5.279, "median_bond_angstrom": 2.527}}, "largest_force_left_ev_angstrom": 0.047, "structure_from_learned_potential": {"lattice_angstrom": [[12.655, 0.0, 0.0], [0.0, 12.655, 0.0], [0.0, 0.0, 12.655]], "sites_fractional": [["O", 0.3682, 0.6508, 0.296], ["O", 0.163, 0.914, 0.6591], ["Sr", 0.5289, 0.7573, 0.2508], ["O", 0.1596, 0.4704, 0.8158], ["Sr", 0.0665, 0.8592, 0.0124], ["Sr", 0.3379, 0.7598, 0.4544], ["O", 0.935, 0.9315, 0.8765], ["Sr", 0.2978, 0.0289, 0.9441], ["O", 0.8456, 0.7029, 0.1418], ["O", 0.7096, 0.1007, 0.3834], ["Sr", 0.8346, 0.064, 0.9729], ["O", 0.0407, 0.6727, 0.9186], ["Sr", 0.7938, 0.9664, 0.7196], ["Sr", 0.7559, 0.7616, 0.5237], ["O", 0.6024, 0.6423, 0.6159], ["Sr", 0.709, 0.6393, 0.0341], ["Sr", 0.4878, 0.4898, 0.9862], ["Sr", 0.1623, 0.4495, 0.6305], ["O", 0.451, 0.8455, 0.1004], ["Sr", 0.5466, 0.0634, 0.7118], ["Sr", 0.6604, 0.4862, 0.512], ["Sr", 0.8854, 0.0465, 0.4459], ["Sr", 0.6754, 0.5413, 0.7821], ["Hf", 0.0221, 0.5395, 0.8454], ["O", 0.9046, 0.0932, 0.6239], ["O", 0.3964, 0.2309, 0.3329], ["O", 0.6247, 0.4148, 0.344], ["O", 0.4942, 0.2251, 0.8004], ["O", 0.8701, 0.5424, 0.7919], ["O", 0.1355, 0.3931, 0.3437], ["Sr", 0.5683, 0.197, 0.9838], ["O", 0.9243, 0.869, 0.4127], ["O", 0.5133, 0.3765, 0.5699], ["Sr", 0.7742, 0.5941, 0.2914], ["O", 0.4772, 0.4869, 0.7884], ["O", 0.7656, 0.422, 0.6541], ["O", 0.9813, 0.3804, 0.5947], ["O", 0.0333, 0.5892, 0.6728], ["O", 0.2059, 0.2005, 0.5259], ["O", 0.1319, 0.2203, 0.106], ["Sr", 0.8702, 0.7544, 0.839], ["Sr", 0.0849, 0.8545, 0.3059], ["Sr", 0.6794, 0.3873, 0.1611], ["Hf", 0.2804, 0.8624, 0.744], ["O", 0.3569, 0.7354, 0.6914], ["O", 0.6417, 0.9129, 0.6165], ["O", 0.9786, 0.1731, 0.287], ["Sr", 0.5845, 0.9673, 0.4436], ["O", 0.1783, 0.0342, 0.3006], ["Sr", 0.3403, 0.2508, 0.1562], ["Sr", 0.9938, 0.6002, 0.1047], ["O", 0.1178, 0.7251, 0.1706], ["O", 0.2324, 0.8294, 0.8859], ["Sr", 0.4263, 0.5723, 0.6197], ["Sr", 0.1086, 0.2815, 0.917], ["O", 0.3887, 0.9707, 0.7665], ["O", 0.9309, 0.2196, 0.8649], ["Sr", 0.5578, 0.7877, 0.7268], ["Sr", 0.0536, 0.261, 0.4491], ["Hf", 0.0899, 0.0843, 0.1822], ["O", 0.863, 0.4602, 0.1778], ["O", 0.6709, 0.7398, 0.8741], ["Sr", 0.5681, 0.2374, 0.4235], ["Hf", 0.4621, 0.3494, 0.7153], ["O", 0.7451, 0.2281, 0.0702], ["O", 0.1866, 0.1314, 0.8318], ["Sr", 0.5985, 0.9088, 0.9935], ["O", 0.6801, 0.4673, 0.9582], ["Sr", 0.2604, 0.6272, 0.8658], ["Sr", 0.3199, 0.3414, 0.4668], ["O", 0.4892, 0.3527, 0.108], ["Sr", 0.3169, 0.0772, 0.4271], ["O", 0.1604, 0.7487, 0.4348], ["O", 0.289, 0.5304, 0.5047], ["Sr", 0.2944, 0.1472, 0.6822], ["Sr", 0.3026, 0.7205, 0.1238], ["O", 0.4191, 0.9075, 0.3646], ["O", 0.4713, 0.1111, 0.5429], ["Sr", 0.016, 0.3447, 0.2025], ["O", 0.1856, 0.9868, 0.0901], ["Sr", 0.3625, 0.9801, 0.1917], ["O", 0.8379, 0.5802, 0.4968], ["O", 0.7222, 0.9708, 0.1123], ["O", 0.8712, 0.8039, 0.6666], ["O", 0.9666, 0.9896, 0.1491], ["O", 0.6705, 0.039, 0.8627], ["Sr", 0.8366, 0.3616, 0.9667], ["Sr", 0.8638, 0.259, 0.6951], ["Sr", 0.4676, 0.4866, 0.2596], ["Sr", 0.8194, 0.8603, 0.2323], ["O", 0.0039, 0.448, 0.9732], ["Hf", 0.8983, 0.5109, 0.6236], ["Sr", 0.0351, 0.7807, 0.5733], ["O", 0.5975, 0.5865, 0.1715], ["O", 0.6868, 0.7752, 0.3476], ["O", 0.4207, 0.109, 0.0612], ["Sr", 0.7921, 0.1188, 0.2135], ["Sr", 0.0409, 0.0383, 0.7572], ["O", 0.3166, 0.3392, 0.6769], ["Sr", 0.1886, 0.5798, 0.351], ["O", 0.3302, 0.5773, 0.0191]]}, "structure_after_r2scan": {"lattice_angstrom": [[12.384, 0.191, 0.498], [0.191, 12.689, 0.259], [0.498, 0.259, 12.416]], "sites_fractional": [["O", 0.3492, 0.6802, 0.2844], ["O", 0.217, 0.9556, 0.648], ["Sr", 0.5166, 0.7789, 0.2392], ["O", 0.1803, 0.4565, 0.8096], ["Sr", 0.0518, 0.8746, 0.0066], ["Sr", 0.3334, 0.7448, 0.4627], ["O", 0.9517, 0.9383, 0.8491], ["Sr", 0.3081, 0.028, 0.9658], ["O", 0.8687, 0.7564, 0.056], ["O", 0.6915, 0.0963, 0.374], ["Sr", 0.8439, 0.0697, 0.9524], ["O", 0.0587, 0.6644, 0.9019], ["Sr", 0.8241, 0.9574, 0.6983], ["Sr", 0.7988, 0.7705, 0.4983], ["O", 0.5741, 0.6146, 0.6184], ["Sr", 0.7143, 0.6354, 0.0455], ["Sr", 0.4646, 0.4691, 0.9923], ["Sr", 0.1658, 0.4156, 0.6226], ["O", 0.4407, 0.8812, 0.089], ["Sr", 0.5744, 0.0592, 0.6941], ["Sr", 0.6646, 0.4578, 0.5429], ["Sr", 0.8764, 0.0523, 0.4211], ["Sr", 0.6655, 0.5555, 0.797], ["Hf", 0.0339, 0.5288, 0.8445], ["O", 0.9227, 0.1008, 0.594], ["O", 0.3751, 0.1798, 0.3353], ["O", 0.6122, 0.4177, 0.3717], ["O", 0.4702, 0.1932, 0.8129], ["O", 0.8764, 0.5497, 0.811], ["O", 0.1467, 0.3801, 0.3274], ["Sr", 0.5802, 0.1587, 0.9883], ["O", 0.9019, 0.8795, 0.3664], ["O", 0.6319, 0.2643, 0.6234], ["Sr", 0.7365, 0.5886, 0.3214], ["O", 0.502, 0.4493, 0.7908], ["O", 0.7723, 0.4263, 0.6963], ["O", 0.9748, 0.3751, 0.5883], ["O", 0.0477, 0.5665, 0.6713], ["O", 0.1959, 0.2235, 0.5572], ["O", 0.1235, 0.2218, 0.1097], ["Sr", 0.8726, 0.7542, 0.8515], ["Sr", 0.0873, 0.8559, 0.3135], ["Sr", 0.6564, 0.3981, 0.1695], ["Hf", 0.3044, 0.8769, 0.7506], ["O", 0.339, 0.736, 0.691], ["O", 0.6699, 0.9042, 0.6007], ["O", 0.9463, 0.1905, 0.2764], ["Sr", 0.5823, 0.9489, 0.4359], ["O", 0.1184, 0.057, 0.339], ["Sr", 0.3124, 0.27, 0.1762], ["Sr", 0.9869, 0.6147, 0.0978], ["O", 0.1082, 0.7106, 0.1883], ["O", 0.2281, 0.8424, 0.8895], ["Sr", 0.4013, 0.5439, 0.6428], ["Sr", 0.1091, 0.2718, 0.9189], ["O", 0.4412, 0.9339, 0.7884], ["O", 0.9356, 0.2212, 0.8457], ["Sr", 0.5651, 0.7795, 0.7073], ["Sr", 0.0476, 0.2368, 0.4485], ["Hf", 0.0685, 0.0925, 0.1901], ["O", 0.8419, 0.5013, 0.1802], ["O", 0.6699, 0.7406, 0.8682], ["Sr", 0.5537, 0.2179, 0.4352], ["Hf", 0.5085, 0.3136, 0.7207], ["O", 0.7302, 0.2485, 0.0596], ["O", 0.1984, 0.1214, 0.8417], ["Sr", 0.5968, 0.9017, 0.9605], ["O", 0.6602, 0.4778, 0.9769], ["Sr", 0.2556, 0.6421, 0.8633], ["Sr", 0.3078, 0.3289, 0.4325], ["O", 0.4534, 0.3908, 0.168], ["Sr", 0.2884, 0.0467, 0.4627], ["O", 0.1473, 0.7446, 0.4543], ["O", 0.3059, 0.5219, 0.4827], ["Sr", 0.3178, 0.156, 0.6866], ["Sr", 0.2942, 0.7518, 0.1104], ["O", 0.4069, 0.9025, 0.3749], ["O", 0.4561, 0.0835, 0.5513], ["Sr", 0.9999, 0.3596, 0.1966], ["O", 0.178, 0.9775, 0.1266], ["Sr", 0.369, 0.0131, 0.2127], ["O", 0.8295, 0.5696, 0.5092], ["O", 0.6936, 0.9971, 0.0897], ["O", 0.8961, 0.7869, 0.657], ["O", 0.9466, 0.0185, 0.1265], ["O", 0.6944, 0.0452, 0.8397], ["Sr", 0.8253, 0.3712, 0.9363], ["Sr", 0.8347, 0.247, 0.6832], ["Sr", 0.4543, 0.5186, 0.3004], ["Sr", 0.8066, 0.8713, 0.201], ["O", 0.0027, 0.4391, 0.9802], ["Hf", 0.9008, 0.5071, 0.6346], ["Sr", 0.0798, 0.757, 0.6309], ["O", 0.5988, 0.6061, 0.1986], ["O", 0.6782, 0.7841, 0.3396], ["O", 0.4038, 0.1407, 0.0688], ["Sr", 0.7754, 0.1292, 0.1975], ["Sr", 0.0606, 0.0676, 0.7342], ["O", 0.3943, 0.3394, 0.6232], ["Sr", 0.1749, 0.5878, 0.3439], ["O", 0.3546, 0.6156, 0.0001]]}, "run_times": ["r²SCAN and HSE06 on the channel's crystal in our DFT code (8 atoms): 26 s on 16 vCPUs (Intel Xeon).", "melt and quench of the insulator on the channel with PET-MAD, 10 runs (213 atoms): 531 to 1,423 s each on 16 vCPUs (AMD EPYC, Intel Xeon).", "r²SCAN relaxation of the stack in our DFT code, 10 runs (213 atoms): 207 to 408 s each on 16 vCPUs (AMD EPYC, Intel Xeon).", "melt, quench and vibrations of the glass with PET-MAD, on its energy's gradient, 6 runs (101 atoms): 2,494 to 2,676 s each on 4 vCPUs (AMD EPYC).", "r²SCAN relaxation of the glass in our DFT code, 6 runs (101 atoms): 129 to 634 s each on 16 vCPUs (AMD EPYC, Intel Xeon).", "levels of the glass in our DFT code, once with HSE06 and twice with dielectric-dependent PBE0, 6 runs (101 atoms): 382 to 730 s each on 16 vCPUs (AMD EPYC, Intel Xeon)."]}